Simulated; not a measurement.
{"formula": "Sr4SeS3", "space_group": "C2/m", "property": "infrared spectrum", "method": {"name": "r²SCAN+rVV10, from the harmonic vibrations at Γ and the Born charges, with the response to a field in r²SCAN", "program": "dft", "known_error": "In our tests of r²SCAN on 200 measured infrared and Raman lines of 41 crystals, half of the frequencies were within 1.6% and nine in ten within 7%, soft ones worst, but no intensity was compared with a measurement."}, "notes": ["By symmetry, the optical modes are 6Ag + 3Bg, seen in Raman spectra alone; and 4Au + 8Bu, seen in infrared spectra alone.", "Only a few kinds of bond are examined in naming a mode's motion, so it may also stretch others.", "The lines are at their harmonic, transverse frequencies. Stability away from Γ wasn't calculated. Intensities are areas, averaged over directions and for a mole of the formula as it's written. A relative one has the largest as 100, and is null where symmetry forbids the line. Brackets give the direction of the field that is absorbed. Only the main shares of the kinetic energy are given.", "The remaining notes are on the crystal's structure and ground state.", "The gap in r²SCAN+rVV10 is typically 20 to 30% too narrow, by our tests."], "caution": "Some of these results are doubtful; see the notes after them.", "structure": {"cell": {"a": 14.241, "b": 4.293, "c": 7.44, "beta": 100.04}, "sites": [["Sr", "4i", 0.1255, 0, 0.3804], ["Sr", "4i", 0.3714, 0, 0.129], ["Se", "2a", 0, 0, 0], ["S", "2d", 0, 0.5, 0.5], ["S", "4i", 0.2514, 0, 0.7491]], "relaxed_in": "r²SCAN+rVV10", "starting_structure": "a calculated one from the Materials Project"}, "values": {"infrared_active_lines": 12, "strongest_line_cm-1": 187, "its_intensity_km_per_mol": 722, "total_intensity_km_per_mol": 2488, "highest_polar_longitudinal_frequency_cm-1": 279, "lines": [{"frequency_cm-1": 89, "symmetry": "Au (∥ b)", "relative_intensity": 0, "raman_active": false, "kinetic_energy": "Sr 73%, Se 22%"}, {"frequency_cm-1": 97, "symmetry": "Bg", "relative_intensity": null, "raman_active": true, "kinetic_energy": "Sr 92%"}, {"frequency_cm-1": 105, "symmetry": "Bu (⊥ b)", "relative_intensity": 2, "raman_active": false, "kinetic_energy": "Sr 83%, Se 16%"}, {"frequency_cm-1": 105, "symmetry": "Ag", "relative_intensity": null, "raman_active": true, "kinetic_energy": "Sr 100%"}, {"frequency_cm-1": 108, "symmetry": "Bg", "relative_intensity": null, "raman_active": true, "kinetic_energy": "Sr 98%"}, {"frequency_cm-1": 115, "symmetry": "Ag", "relative_intensity": null, "raman_active": true, "kinetic_energy": "Sr 96%"}, {"frequency_cm-1": 128, "symmetry": "Bu (⊥ b)", "relative_intensity": 9, "raman_active": false, "kinetic_energy": "Se 49%, Sr 48%"}, {"frequency_cm-1": 142, "symmetry": "Au (∥ b)", "relative_intensity": 11, "raman_active": false, "kinetic_energy": "Se 63%, Sr 33%", "motion": "stretches Sr–Se"}, {"frequency_cm-1": 145, "symmetry": "Ag", "relative_intensity": null, "raman_active": true, "kinetic_energy": "Sr 92%"}, {"frequency_cm-1": 149, "symmetry": "Bu (⊥ b)", "relative_intensity": 17, "raman_active": false, "kinetic_energy": "Se 64%, Sr 27%", "motion": "stretches Sr–Se"}, {"frequency_cm-1": 163, "symmetry": "Bu (⊥ b)", "relative_intensity": 17, "raman_active": false, "kinetic_energy": "Sr 67%, Se 31%", "motion": "stretches Sr–Se"}, {"frequency_cm-1": 179, "symmetry": "Ag", "relative_intensity": null, "raman_active": true, "kinetic_energy": "Sr 98%"}, {"frequency_cm-1": 187, "symmetry": "Au (∥ b)", "relative_intensity": 100, "raman_active": false, "kinetic_energy": "S 78%, Sr 22%", "motion": "stretches Sr–S"}, {"frequency_cm-1": 188, "symmetry": "Bu (⊥ b)", "relative_intensity": 83, "raman_active": false, "kinetic_energy": "S 82%, Sr 18%", "motion": "stretches Sr–S"}, {"frequency_cm-1": 189, "symmetry": "Bu (⊥ b)", "relative_intensity": 83, "raman_active": false, "kinetic_energy": "S 82%, Sr 17%", "motion": "stretches Sr–S"}, {"frequency_cm-1": 190, "symmetry": "Au (∥ b)", "relative_intensity": 3, "raman_active": false, "kinetic_energy": "S 95%", "motion": "stretches Sr–S"}, {"frequency_cm-1": 194, "symmetry": "Bg", "relative_intensity": null, "raman_active": true, "kinetic_energy": "S 90%", "motion": "stretches Sr–S"}, {"frequency_cm-1": 202, "symmetry": "Ag", "relative_intensity": null, "raman_active": true, "kinetic_energy": "S 90%", "motion": "stretches Sr–S"}, {"frequency_cm-1": 209, "symmetry": "Bu (⊥ b)", "relative_intensity": 16, "raman_active": false, "kinetic_energy": "S 86%", "motion": "stretches Sr–S"}, {"frequency_cm-1": 234, "symmetry": "Ag", "relative_intensity": null, "raman_active": true, "kinetic_energy": "S 95%", "motion": "stretches Sr–S"}, {"frequency_cm-1": 237, "symmetry": "Bu (⊥ b)", "relative_intensity": 4, "raman_active": false, "kinetic_energy": "S 96%", "motion": "stretches Sr–S"}]}, "ground_state": {"method": "r²SCAN+rVV10", "program": "dft", "energy_above_hull_meV_per_atom": 5, "magnetic_order": "none"}, "notes_on_the_results": {"notes": ["The second strongest line, at 188 cm⁻¹, is 83% as strong as the strongest, so a small error could make them change places.", "The Born charges, as means over directions and each element's atoms, are 2.35 for Sr, −2.25 for Se and −2.39 for S."]}, "run_times": {"this_property": ["r²SCAN+rVV10 finite-difference Γ-point phonons with their ground state (8 atoms, 48 k-points): 5 s on one H100 GPU.", "r²SCAN DFPT permittivity and Born charges with their ground state (8 atoms, 48 k-points, further k-points of its own for the field's response): 79 s on 4 vCPUs (Intel Xeon Platinum 8488C).", "Together these used 5.3 vCPU-minutes and 5 s of an H100."]}}